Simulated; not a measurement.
{"formula": "In2SnO5", "space_group": "Cmcm", "property": "Seebeck coefficient against doping and temperature", "of": {"carriers": "electrons"}, "method": {"name": "Boltzmann equation at a constant relaxation time, on HSE06's bands with spin–orbit coupling, as our own script fitted them to its levels and r²SCAN's", "program": "The DFT code and BoltzTraP2 26.3.1", "known_error": "In our only tests with gaps over 1 eV in r²SCAN, on three oxides and TiCoSb, whose gaps reach 2.2 eV, it fell short of all 14 measured coefficients, typically by a third. Our checks add no k-points between the lines that a note describes, so a value can occasionally be off by several times what they show, above all where many bands cross near an edge, as in a supercell."}, "notes": ["Each mass is that of one parabolic band with as many electrons and the same conductivity or Seebeck coefficient.", "The values without an axis are for grains of all orientations side by side.", "While one sign of carrier conducts, the coefficient depends on how the relaxation time changes with energy, and not on its length. The second set of values has scattering in proportion to the density of states, which in doped crystals missed measurements by more, nearly always falling short, and sometimes had the wrong sign.", "The highest power factor is sought among the dopings of 10¹⁷ to 10²¹ per cm³ that give the coefficient the carriers' own sign, and leave the Fermi level within 0.5 eV of the gap.", "Doping only moves the Fermi level in the static crystal's bands, which is crude at 10²¹ per cm³. Phonon drag and polarons are left out, and whether the crystal can be so doped or so heated isn't calculated.", "The remaining notes are on the crystal's structure and ground state.", "The gap of an oxide of Zn, Cd, In or tetravalent Sn in r²SCAN is often half the real one."], "values": {"net_doping_per_cm3": [1e+18, 1e+19, 1e+20, 1e+21], "seebeck_coefficient_microvolt_per_K": {"300 K": [-314, -136, -36, null], "600 K": [-404, -213, -70, null], "900 K": [-457, -263, -101, null]}, "seebeck_coefficient_with_scattering_by_density_of_states_microvolt_per_K": {"300 K": [-270, null, -19, null], "600 K": [-356, -169, -41, null], "900 K": [-407, -215, -63, null]}, "seebeck_coefficient_by_axis_microvolt_per_K": {"a": {"300 K": [null, -136, -36, null], "600 K": [-404, -213, -70, null], "900 K": [-457, -263, -101, null]}, "b": {"300 K": [-314, -136, -36, null], "600 K": [-404, -213, -70, null], "900 K": [-457, -263, -101, null]}, "c": {"300 K": [-314, null, -35, null], "600 K": [-403, -213, -70, null], "900 K": [-457, -263, -100, null]}}, "conductivity_over_relaxation_time_1e18_per_ohm_m_s": {"300 K": [0.11, 1.1, 10, null], "600 K": [0.11, 1.1, 9.9, null], "900 K": [0.11, 1.0, 9.7, null]}, "conductivity_over_relaxation_time_by_axis_1e18_per_ohm_m_s": {"a": {"300 K": [null, 1.1, 9.6, null], "600 K": [0.1, 1.0, 9.5, null], "900 K": [0.1, 1.0, 9.3, null]}, "b": {"300 K": [0.11, 1.1, 9.8, null], "600 K": [0.11, 1.1, 9.6, null], "900 K": [0.1, 1.0, 9.5, null]}, "c": {"300 K": [0.12, null, 11, null], "600 K": [0.12, 1.1, 10, null], "900 K": [0.11, 1.1, 10, null]}}, "fermi_level_above_the_conduction_band_bottom_eV": {"300 K": [-0.03, 0.06, 0.3, null], "600 K": [-0.11, 0.03, 0.29, null], "900 K": [-0.22, -0.02, 0.28, null]}, "conductivity_mass_in_electron_masses": {"300 K": [0.25, 0.25, 0.28, null], "600 K": [0.26, 0.26, 0.29, null], "900 K": [0.27, 0.27, 0.29, null]}, "seebeck_mass_in_electron_masses": {"300 K": [0.25, 0.25, 0.26, null], "600 K": [0.25, 0.25, 0.26, null], "900 K": [0.25, 0.25, 0.26, null]}, "highest_power_factor_over_relaxation_time_1e10_W_per_m_K2_s": {"300 K": 2.0, "600 K": 5.7, "900 K": 10}, "doping_at_that_power_factor_per_cm3": {"300 K": 1e+19, "600 K": 3e+19, "900 K": 6e+19}, "seebeck_coefficient_at_that_power_factor_microvolt_per_K": {"300 K": -131, "600 K": -133, "900 K": -135}, "gap_of_these_bands_eV": 2.92}, "structure": {"cell": {"a": 4.019, "b": 10.726, "c": 10.5}, "sites": [["Sn", "4c", 0, 0.182, 0.25], ["In", "8f", 0, 0.1379, 0.5668], ["O", "4c", 0, 0.7451, 0.25], ["O", "8f", 0, 0.0503, 0.1158], ["O", "8f", 0, 0.2995, 0.0866]], "relaxed_in": "r²SCAN", "starting_structure": "a guess, made by putting other elements into a known structure and scaling its cell"}, "ground_state": {"method": "r²SCAN", "program": "dft", "energy_above_hull_meV_per_atom": 58, "magnetic_order": "none"}, "notes_on_the_results": {"notes": ["The bands are r²SCAN's, corrected by a fit to HSE06's own levels at 53 k-points. Near the edges the fit misses a point that is left out of it by about 11 meV, on average.", "The bands have a gap of 2.92 eV, against a gap of 1.99 eV in r²SCAN with spin–orbit coupling.", "Within 0.3 eV of their bottom, the conduction bands have minima at Γ (one valley).", "The sums count the calculated bands' states within 1.2 eV of the band edges, with BoltzTraP2's limit on the Fermi function's argument (fd._FD_XMAX) set to 60. For the second set, our script finds the mean squared velocity at each energy in bins of 0.005 meV, on up to eight randomly shifted k-meshes.", "BoltzTraP2 interpolated the bands from 1,011 k-points that symmetry leaves distinct, and misses further points near the edges by about 2 meV. The crystal's lattice planes lie up to 10.5 Å apart, so each k-point near a band edge was put on a line of 12 across the zone, at right angles to those planes. As a check, the sums were repeated with lines of half as many, and with a Fourier series that is smoother from one line to the next, each time with other random shifts. That changes the given tables of Seebeck coefficients and conductivities by 5% or less, with a coefficient's size taken as at least 86 μV/K and at most 500. Any that it changes by over 5%, or doesn't give, is null, as is an axis's coefficient wherever its conductivity is. So is any mass or power factor that rests on one, or itself changes by over 10%, or whose best doping isn't settled.", "A Seebeck coefficient is also null where the Fermi level would lie over 0.5 eV beyond the gap, which wasn't calculated."]}, "run_times": {"this_property": ["r²SCAN+SOC single point with band energies, 8 runs (16 atoms, 48 k-points): from 9 s (bands at 11 k-points) to 38 s (bands at 87 k-points) on 16 vCPUs (AMD EPYC), summing to 3.1 min.", "Gaussian-process model of a hybrid's correction to the bands, 4 runs: 3 to 5 s each on 4 vCPUs (AMD EPYC), summing to 14 s.", "HSE06+SOC single point with band energies, 4 runs (16 atoms, 24 k-points, light settings): from 84 s (bands at 9 k-points) to 1.8 min (bands at 12 k-points) on 16 vCPUs (AMD EPYC), summing to 6.7 min.", "r²SCAN+SOC single point with band energies, 6 runs (16 atoms, 48 k-points): from 59 s to 71 s (both of those: bands at 102 k-points) on 16 vCPUs (Intel Xeon), summing to 6.5 min.", "BoltzTraP2, band interpolation and Boltzmann transport, 3 runs (16 atoms, 14 bands): from 16 s (1,011 irreducible k-points) to 25 s (882 irreducible k-points) on 4 vCPUs (AMD EPYC), summing to 61 s.", "BoltzTraP2, band interpolation and search for valleys (16 atoms, 14 bands, 408 irreducible k-points): 4 s on 4 vCPUs (AMD EPYC).", "Together these used 4.4 vCPU-hours."]}}